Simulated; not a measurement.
{"formula": "C6H14N4", "space_group": "C2/c", "property": "phonon spectrum", "method": {"name": "harmonic phonons by finite displacements in r²SCAN+rVV10", "program": "The DFT code for the forces and phonopy 4.13 for the dynamical matrices, with our own scripts for the force constants, their interpolation and the sums", "known_error": "In our tests of r²SCAN on insulators without moments, the highest optical frequency at Γ, without any longitudinal shift, was typically 1.3% from the measured one (91 crystals) and the entropy at 298 K 1.2% (62), with nine in ten within about 6 and 4%, but one soft polar mode was 30% too low. Those tests had phonopy's usual interpolation, and not this one, which hasn't been tested against measurement. It's least sure for the softest sound waves, which it can make too stiff or too soft, and so for the displacements, above all in layers, chains or molecules."}, "notes": ["The force constants are from frozen waves at 6 distinct wavevectors, on a superlattice that is at least 14 Å across.", "The LO–TO splitting is from Born charges and ε∞ found by perturbation theory with r²SCAN.", "The sums over the modes are given whether or not the crystal survives to each temperature, and leave out anharmonicity and thermal expansion.", "The low modes, which move whole molecules or free atoms against one another, weren't tested against measurement.", "An instability between the calculated wavevectors could be missed, as could a weak one to a uniform strain.", "The Debye temperature is that of a Debye spectrum with the same mean frequency, and can lie far from the usual one, which rests on the sound waves.", "Wavevectors q are in the reciprocal axes of the conventional cell.", "The remaining notes are on the crystal's structure and ground state.", "In a crystal of molecules, the gap in r²SCAN+rVV10 was typically 35 to 45% narrower than by G₀W₀ in our tests."], "caution": "Some of these results are doubtful; see the notes after them.", "structure": {"cell": {"a": 10.666, "b": 10.225, "c": 8.696, "beta": 124.83}, "sites": [["C", "8f", 0.1052, 0.1167, 0.4773], ["C", "8f", 0.1585, 0.4621, 0.2281], ["C", "8f", 0.1787, 0.1966, 0.7812], ["H", "8f", -0.004, 0.1615, 0.4309], ["H", "8f", 0.0846, 0.0176, 0.421], ["H", "8f", 0.059, 0.3974, 0.1667], ["H", "8f", 0.0726, 0.2526, 0.7017], ["H", "8f", 0.1573, 0.1731, 0.4198], ["H", "8f", 0.1453, 0.4809, 0.6134], ["H", "8f", 0.1615, 0.4724, 0.829], ["N", "8f", 0.2013, 0.1121, 0.6796], ["N", "8f", 0.2243, 0.293, 0.039]], "relaxed_in": "r²SCAN+rVV10", "starting_structure": "a measured one from the Crystallography Open Database"}, "values": {"has_imaginary_modes": null, "highest_frequency_cm-1": 3111, "optical_frequencies_at_gamma_cm-1": [54, 64, 66, 81, 87, 89, 92, 95, 103, 104, 107, 119, 123, 134, 145, 149, 152, 184, 186, 202, 208, 213, 218, 225, 227, 249, 251, 258, 275, 307, 311, 317, 337, 365, 380, 391, 412, 413, 420, 431, 441, 509, 520, 577, 579, 680, 689, 894, 897, 903, 904, 975, 984, 1001, 1008, 1050, 1053, 1084, 1084, 1086, 1087, 1117, 1120, 1126, 1126, 1135, 1138, 1139, 1145, 1160, 1165, 1165, 1167, 1274, 1275, 1284, 1288, 1342, 1351, 1366, 1377, 1392, 1395, 1424, 1428, 1430, 1439, 1442, 1444, 1452, 1454, 1460, 1463, 1463, 1466, 1469, 1472, 1472, 1475, 1476, 1482, 1484, 1494, 1503, 1505, 1517, 1518, 1521, 1521, 1639, 1639, 1644, 1656, 2947, 2951, 2952, 2955, 2982, 2986, 2987, 2991, 3050, 3051, 3052, 3053, 3053, 3055, 3056, 3057, 3073, 3074, 3080, 3081, 3102, 3102, 3104, 3104, 3108, 3109, 3110, 3111], "frequencies_at_zone_boundary_cm-1": {"q = (1/2, 1/2, 0)": [23, 44, 56, 57, 69, 69, 71, 74, 82, 83, 100, 108, 111, 120, 124, 127, 128, 137, 142, 145, 176, 187, 198, 212, 218, 222, 229, 231, 247, 253, 268, 271, 307, 309, 322, 324, 374, 374, 399, 404, 413, 422, 438, 442, 514, 514, 576, 577, 684, 685, 895, 898, 900, 905, 979, 979, 1005, 1005, 1051, 1052, 1084, 1085, 1086, 1087, 1117, 1121, 1123, 1129, 1133, 1139, 1141, 1146, 1158, 1163, 1165, 1170, 1274, 1275, 1286, 1287, 1347, 1347, 1370, 1371, 1394, 1396, 1427, 1427, 1433, 1438, 1443, 1443, 1454, 1454, 1460, 1460, 1465, 1465, 1468, 1470, 1472, 1474, 1478, 1483, 1485, 1498, 1501, 1505, 1512, 1521, 1521, 1523, 1640, 1642, 1646, 1655, 2949, 2949, 2954, 2954, 2984, 2985, 2988, 2991, 3050, 3052, 3052, 3053, 3053, 3055, 3055, 3058, 3073, 3073, 3080, 3080, 3102, 3102, 3104, 3104, 3108, 3109, 3110, 3110], "q = (0, 0, 1/2)": [28, 28, 60, 60, 66, 66, 71, 71, 80, 80, 100, 100, 113, 113, 122, 122, 140, 140, 146, 146, 186, 186, 204, 204, 219, 219, 230, 230, 247, 247, 268, 268, 309, 309, 325, 325, 374, 374, 403, 403, 413, 413, 440, 440, 514, 514, 577, 577, 684, 684, 898, 898, 902, 902, 979, 979, 1005, 1005, 1052, 1052, 1084, 1084, 1086, 1086, 1120, 1120, 1127, 1127, 1136, 1136, 1146, 1146, 1159, 1159, 1167, 1167, 1273, 1273, 1289, 1289, 1347, 1347, 1371, 1371, 1400, 1400, 1426, 1426, 1434, 1434, 1443, 1443, 1457, 1457, 1461, 1461, 1467, 1467, 1471, 1471, 1473, 1473, 1478, 1478, 1489, 1489, 1505, 1505, 1516, 1516, 1521, 1521, 1641, 1641, 1661, 1661, 2950, 2950, 2954, 2954, 2983, 2983, 2990, 2990, 3050, 3050, 3053, 3053, 3054, 3054, 3057, 3057, 3073, 3073, 3081, 3081, 3102, 3102, 3104, 3104, 3108, 3108, 3110, 3110], "q = (1, 0, 0)": [35, 40, 49, 55, 64, 73, 78, 85, 86, 97, 105, 107, 107, 116, 116, 122, 127, 131, 150, 155, 173, 183, 208, 217, 219, 220, 223, 233, 234, 264, 266, 271, 302, 309, 311, 341, 372, 373, 388, 408, 418, 425, 431, 448, 506, 522, 575, 576, 682, 686, 892, 898, 901, 907, 977, 985, 1000, 1007, 1050, 1053, 1083, 1085, 1086, 1088, 1119, 1120, 1125, 1127, 1134, 1136, 1143, 1146, 1157, 1162, 1167, 1169, 1271, 1277, 1283, 1289, 1346, 1349, 1366, 1375, 1394, 1396, 1426, 1430, 1433, 1439, 1443, 1444, 1451, 1457, 1459, 1459, 1461, 1468, 1470, 1472, 1473, 1474, 1475, 1483, 1486, 1497, 1498, 1501, 1509, 1521, 1522, 1523, 1637, 1644, 1647, 1655, 2949, 2951, 2951, 2955, 2984, 2984, 2988, 2990, 3051, 3051, 3052, 3053, 3053, 3055, 3055, 3058, 3072, 3074, 3079, 3082, 3102, 3102, 3104, 3104, 3108, 3110, 3110, 3110], "q = (1/2, 1/2, 1/2)": [39, 39, 47, 63, 68, 71, 71, 74, 86, 88, 98, 99, 114, 118, 122, 128, 134, 135, 140, 148, 179, 185, 206, 210, 213, 216, 229, 234, 251, 253, 258, 274, 306, 310, 316, 337, 369, 377, 388, 409, 416, 423, 431, 442, 512, 516, 575, 578, 680, 687, 895, 899, 901, 904, 977, 984, 1001, 1008, 1050, 1052, 1083, 1084, 1086, 1088, 1119, 1123, 1124, 1128, 1132, 1138, 1142, 1147, 1160, 1163, 1165, 1168, 1271, 1275, 1286, 1289, 1346, 1349, 1367, 1375, 1397, 1400, 1425, 1427, 1433, 1440, 1441, 1444, 1453, 1455, 1457, 1464, 1465, 1466, 1468, 1472, 1472, 1473, 1479, 1483, 1489, 1489, 1500, 1504, 1516, 1517, 1519, 1523, 1641, 1647, 1650, 1655, 2951, 2951, 2952, 2955, 2983, 2985, 2989, 2990, 3050, 3051, 3052, 3053, 3053, 3054, 3057, 3057, 3072, 3074, 3079, 3081, 3102, 3102, 3104, 3104, 3108, 3109, 3110, 3110], "q = (1, 0, 1/2)": [42, 42, 57, 57, 71, 71, 85, 85, 93, 93, 103, 103, 121, 121, 124, 124, 128, 128, 135, 135, 173, 173, 208, 208, 223, 223, 231, 231, 249, 249, 270, 270, 307, 307, 323, 323, 374, 374, 398, 398, 423, 423, 437, 437, 514, 514, 575, 575, 684, 684, 896, 896, 904, 904, 980, 980, 1005, 1005, 1051, 1051, 1084, 1084, 1087, 1087, 1120, 1120, 1125, 1125, 1137, 1137, 1144, 1144, 1159, 1159, 1168, 1168, 1273, 1273, 1287, 1287, 1347, 1347, 1371, 1371, 1397, 1397, 1426, 1426, 1439, 1439, 1442, 1442, 1455, 1455, 1458, 1458, 1465, 1465, 1469, 1469, 1472, 1472, 1482, 1482, 1488, 1488, 1502, 1502, 1518, 1518, 1519, 1519, 1643, 1643, 1648, 1648, 2950, 2950, 2954, 2954, 2984, 2984, 2990, 2990, 3052, 3052, 3052, 3052, 3054, 3054, 3057, 3057, 3073, 3073, 3080, 3080, 3102, 3102, 3104, 3104, 3109, 3109, 3110, 3110]}, "dispersion_cm-1": {"(ζ, 0, 0)": {"ζ = 0": [0, 0, 0, 54, 65, 66, 81, 87, 89, 92, 96, 103, 107, 112, 119, 124, 134, "…", 3104, 3108, 3109, 3110, 3111], "ζ = 1/2*": [25, 45, 49, 51, 65, 65, 71, 75, 89, 95, 97, 114, 115, 115, 122, "…", 3104, 3108, 3109, 3110, 3110], "ζ = 1": [35, 40, 49, 55, 65, 73, 78, 85, 86, 97, 105, 107, 107, 116, 116, 122, "…", 3104, 3104, 3108, 3109, 3110, 3110]}, "(0, ζ, 0)": {"ζ = 0": [0, 0, 0, 54, 64, 68, 81, 87, 90, 92, 95, 103, 104, 113, 119, 123, 134, "…", 3105, 3108, 3110, 3110, 3111], "ζ = 1/2*": [23, 33, 49, 56, 61, 74, 80, 83, 86, 94, 98, 100, 107, 112, 122, "…", 3104, 3108, 3110, 3110, 3110], "ζ = 1": [35, 40, 49, 55, 65, 73, 78, 85, 86, 97, 105, 107, 107, 116, 116, 122, "…", 3104, 3104, 3108, 3109, 3110, 3110]}, "(0, 0, ζ)": {"ζ = 0": [0, 0, 0, 54, 64, 66, 81, 87, 89, 92, 95, 103, 106, 107, 119, 125, 134, "…", 3104, 3108, 3109, 3110, 3111], "ζ = 1/4*": [22, 22, 55, 60, 64, 65, 67, 77, 84, 86, 99, 105, 109, 111, 116, "…", 3104, 3108, 3109, 3110, 3110], "ζ = 1/2": [28, 28, 60, 60, 66, 66, 71, 71, 80, 80, 100, 100, 113, 113, 122, 122, 140, 140, 146, 146, 186, 186, 204, 204, 219, 219, 230, 230, 247, 247, "…", 3081, 3081, 3102, 3102, 3104, 3104, 3108, 3108, 3110, 3110]}}, "density_of_states": {"bin_width_cm-1": 200, "percent_of_modes": [15, 12, 6, 1, 4, 14, 7, 18, 3, 0, 0, 0, 0, 0, 6, 14]}, "mean_frequency_cm-1": 1277, "mean_frequency_by_element_cm-1": {"C": 794, "H": 1648, "N": 704}, "debye_temperature_of_the_mean_frequency_K": 2450, "widest_gap_cm-1": 1271, "branch_groups": [{"branches": 20, "range_cm-1": [0, 155], "kinetic_energy_percent": {"C": 48, "N": 31, "H": 21}}, {"branches": 2, "range_cm-1": [171, 187], "kinetic_energy_percent": {"C": 43, "H": 42, "N": 15}}, {"branches": 10, "range_cm-1": [198, 276], "kinetic_energy_percent": {"H": 72, "C": 17, "N": 10}}, {"branches": 4, "range_cm-1": [302, 341], "kinetic_energy_percent": {"N": 41, "C": 35, "H": 25}}, {"branches": 2, "range_cm-1": [365, 381], "kinetic_energy_percent": {"N": 44, "C": 34, "H": 22}}, {"branches": 6, "range_cm-1": [388, 448], "kinetic_energy_percent": {"C": 48, "N": 26, "H": 26}}, {"branches": 2, "range_cm-1": [506, 522], "kinetic_energy_percent": {"C": 46, "H": 28, "N": 26}}, {"branches": 2, "range_cm-1": [575, 579], "kinetic_energy_percent": {"N": 43, "C": 42, "H": 15}}, {"branches": 2, "range_cm-1": [680, 689], "kinetic_energy_percent": {"C": 45, "N": 43, "H": 12}}, {"branches": 4, "range_cm-1": [892, 907], "kinetic_energy_percent": {"C": 66, "H": 21, "N": 12}}, {"branches": 2, "range_cm-1": [975, 985], "kinetic_energy_percent": {"H": 71, "C": 24}}, {"branches": 2, "range_cm-1": [1000, 1008], "kinetic_energy_percent": {"H": 74, "C": 21}}, {"branches": 2, "range_cm-1": [1050, 1053], "kinetic_energy_percent": {"N": 81, "C": 16}}, {"branches": 4, "range_cm-1": [1083, 1088], "kinetic_energy_percent": {"H": 65, "C": 27}}, {"branches": 8, "range_cm-1": [1117, 1148], "kinetic_energy_percent": {"H": 69, "C": 27}}, {"branches": 4, "range_cm-1": [1157, 1170], "kinetic_energy_percent": {"H": 73, "C": 19}}, {"branches": 4, "range_cm-1": [1271, 1290], "kinetic_energy_percent": {"N": 43, "H": 34, "C": 23}}, {"branches": 2, "range_cm-1": [1342, 1352], "kinetic_energy_percent": {"H": 53, "N": 35, "C": 12}}, {"branches": 2, "range_cm-1": [1366, 1377], "kinetic_energy_percent": {"H": 62, "N": 31}}, {"branches": 2, "range_cm-1": [1392, 1401], "kinetic_energy_percent": {"N": 40, "H": 31, "C": 29}}, {"branches": 6, "range_cm-1": [1424, 1445], "kinetic_energy_percent": {"H": 73, "C": 15, "N": 12}}, {"branches": 20, "range_cm-1": [1451, 1524], "kinetic_energy_percent": {"H": 88}}, {"branches": 4, "range_cm-1": [1637, 1676], "kinetic_energy_percent": {"C": 56, "N": 29, "H": 15}}, {"branches": 4, "range_cm-1": [2947, 2955], "kinetic_energy_percent": {"H": 95}}, {"branches": 4, "range_cm-1": [2982, 2991], "kinetic_energy_percent": {"H": 97}}, {"branches": 8, "range_cm-1": [3050, 3058], "kinetic_energy_percent": {"H": 92}}, {"branches": 4, "range_cm-1": [3072, 3082], "kinetic_energy_percent": {"H": 92}}, {"branches": 8, "range_cm-1": [3102, 3111], "kinetic_energy_percent": {"H": 90}}], "zero_point_energy_meV_per_atom": 237.6, "vibrational_free_energy_meV_per_atom": {"50 K": 237, "100 K": 236, "200 K": 231, "298 K": 222, "600 K": 178, "1000 K": 86}, "vibrational_entropy_J_per_K_mol_atoms": {"50 K": 1.3, "100 K": 3.4, "200 K": 7.2, "298 K": 10.1, "600 K": 17.8, "1000 K": 26.1}, "isochoric_heat_capacity_J_per_K_mol_atoms": {"50 K": 2.1, "100 K": 4.2, "200 K": 6.6, "298 K": 8.5, "600 K": 13.9, "1000 K": 18.3}, "isochoric_specific_heat_at_298_K_J_per_g_K": 1.43, "mean_on_site_force_constant_N_per_m": {"C": 855, "H": 224, "N": 657}, "rms_displacement_along_one_axis_at_298_K_Å": null, "rms_displacement_along_one_axis_at_0_K_Å": null, "rms_displacement_by_axis_at_298_K_Å": null}, "ground_state": {"method": "r²SCAN+rVV10", "program": "dft", "energy_above_hull_meV_per_atom": 200, "magnetic_order": "none"}, "notes_on_the_results": {"notes": ["For the interpolation, each force constant, apart from the dipoles' part, which is summed by Ewald's method, is shared among its pair's periodic images, with weights that fall as the seventh power of their distance, and the shares are then adjusted to meet Born and Huang's conditions of rotational invariance and zero stress. That leaves the modes at the superlattice's own wavevectors as they were calculated.", "The mode of 23 cm⁻¹ at q = (1/2, 1/2, 0) is within the calculation's noise of zero, and so might be imaginary.", "The optical frequencies at Γ are without the shift of the longitudinal modes, which takes none above the highest.", "The zone's boundary is listed only where a wave doubles the cell. The softest mode there has 54% of its kinetic energy on C, 31% on N and 15% on H. H moves furthest.", "A mode at Γ or on the zone's boundary is too soft, beside the calculation's noise, to be sure of its frequency or that it's real, so the displacements are unsettled and may be far off, and the sums at 50 to 200 K are less sure than the rest.", "The dispersion's lines are in the reciprocal axes of the conventional cell, and run from Γ up to the wave that doubles the primitive cell. A point with * is interpolated, which is least sure for the lowest branches, and can make a real mode imaginary, or an imaginary one real. At ζ = 0 the longitudinal modes have their shift for that direction. Only the lowest and the highest modes are listed, and … stands for the rest.", "The remaining notes are on the crystal's structure and ground state.", "Its volume ends 7% smaller and its cell's b ends 6% shorter than in the measured structure from which it began. The calculation leaves out thermal and zero-point expansion."]}, "run_times": {"this_property": ["r²SCAN+rVV10 single point, 328 runs: from 6 s (48 atoms, 4×4×4 k-mesh) to 67 s (96 atoms, 32 k-points) on 16 vCPUs, summing to 2.6 h.", "r²SCAN DFPT permittivity and Born charges with their ground state (48 atoms, 3×3×3 k-mesh, further k-points of its own for the field's response): 15 s on 16 vCPUs (Intel Xeon).", "phonopy, phonon spectrum and thermal properties from given force constants (48 atoms): 22 s on 4 vCPUs (AMD EPYC).", "phonopy, phonon spectrum and thermal properties from given force constants (48 atoms): 4.7 min on 1 vCPU (Intel Xeon).", "phonopy, phonon density of states from given force constants (48 atoms): 81 s on 1 vCPU (Intel Xeon).", "phonopy, phonon dispersion from given force constants (48 atoms): 5 s on 1 vCPU (Intel Xeon).", "Together these used 42 vCPU-hours."]}}